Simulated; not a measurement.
{"formula": "MgNiF4", "space_group": "I4_1md", "property": "band gap and magnetic moments under pressure", "method": {"name": "r²SCAN+U (U = 2.4 eV on Ni), from cells of slightly less and more volume with the shape and atoms relaxed, at 0 K", "program": "dft", "known_error": "In our tests of r²SCAN on nine mostly stiff crystals without moments, the gap's dE/d ln V was on average 1.0 eV from the measured one and its dE/dP 7 meV per GPa, though a soft crystal's error per GPa can be many times that, and those tests say nothing of a magnet's slopes."}, "notes": ["The remaining notes are on the crystal's structure and ground state.", "In our tests on five chlorides and bromides, the gap in r²SCAN with a U was up to 1.5 eV too narrow. We have tested no fluoride, whose gap may be several eV too narrow.", "r²SCAN+U can choose the wrong magnetic order, or give one to a crystal that really has none."], "caution": "Some of these results are doubtful; see the notes after them.", "structure": {"cell": {"a": 6.57, "c": 6.117}, "sites": [["Mg", "4a", 0, 0, 0], ["Ni", "4a", 0, 0, 0.4972], ["F", "8b", 0, 0.196, 0.7504], ["F", "8b", 0, 0.1982, 0.2456]], "relaxed_in": "r²SCAN+U (U = 2.4 eV on Ni)", "starting_structure": "a calculated one from the Alexandria database"}, "values": {"gap_slope_with_pressure_meV_per_GPa": 8.2, "gap_slope_with_log_volume_eV": -0.94, "least_direct_gap_slope_with_log_volume_eV": -0.94, "log_moment_slope_with_log_volume": 0.02, "hydrostatic_bulk_modulus_GPa": 114}, "ground_state": {"method": "r²SCAN+U", "program": "dft", "energy_above_hull_meV_per_atom": 1, "band_gap_eV": 5.21, "magnetic_order": "antiferromagnetic"}, "notes_on_the_results": {"notes": ["With 2% less and more volume (steps of 0.02 in ln V), and the shape and atoms relaxed, in the same magnetic order, the pressure changes by +2.39 and −2.17 GPa, which is a bulk modulus of 114 GPa. Each 1% of volume changes a by 0.37% and c by 0.25%.", "The r²SCAN+U gap changes by +18 meV when squeezed and by −19 meV when stretched, so dE/d ln V is −0.94 eV and dE/dP is 8.2 meV per GPa.", "The gap stays direct, so the least direct gap has nearly the same slope.", "The integral of the spin density's size, which is 0.33 μB per atom, changes by −0.03% when squeezed and by +0.03% when stretched, so d ln m/d ln V is 0.02.", "A slope of under 1 eV in the volume is within the method's error, so even its sign is unsure."]}, "run_times": {"this_property": ["r²SCAN+U relaxation in a fixed cell, 5 runs (12 atoms, 7×7×7 k-mesh, spin-polarised): from 14 s (1 step) to 28 s (4 steps) on 16 vCPUs (AMD EPYC), summing to 1.9 min.", "r²SCAN+U single point with band energies, 3 runs (12 atoms, 7×7×7 k-mesh, spin-polarised): from 15 s (bands at 54 k-points) to 22 s (bands at 55 k-points) on 16 vCPUs (AMD EPYC), summing to 55 s.", "Together these used 45 vCPU-minutes."]}}